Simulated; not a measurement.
{"formula": "MnSiO3", "space_group": "P-1", "property": "pair of antisites", "of": {"defect": "Mn and Si on each other's sites", "ends_as": "another defect, in which an exchanged atom lies far from the site that it was given", "charge": 0}, "method": {"name": "r²SCAN+U (U = 1.7 eV on Mn) supercell, relaxed in a fixed cell", "program": "dft", "known_error": "It wasn't checked against measurement; in seven tests a larger cell changed it by up to 0.34 eV, and may change it by more where the two atoms aren't neighbours or leave their sites."}, "notes": ["Two nearby atoms of unlike elements, from among Mn and Si, were exchanged in a ferrimagnetic supercell of 100 atoms that repeats every 9.8 Å, and all atoms were relaxed in the fixed cell.", "Only the neutral defect was calculated, though in a crystal with a gap a charged one may cost less.", "An element's sites are numbered in the order in which the structure lists them.", "The remaining notes are on the crystal's structure and ground state.", "In our tests on oxides of divalent Mn or Ni, the gap in r²SCAN with a U was mostly too narrow, by up to 1.8 eV.", "r²SCAN+U can choose the wrong magnetic order, or give one to a crystal that really has none."], "caution": "Some of these results are doubtful; see the notes after them.", "structure": {"cell": {"a": 6.706, "b": 7.642, "c": 11.86, "alpha": 105.6, "beta": 92.3, "gamma": 94.4}, "sites": [["Mn", "2i", 0.0285, 0.1229, 0.1467], ["Mn", "2i", 0.1296, 0.316, 0.4455], ["Mn", "2i", 0.1851, 0.5089, 0.7292], ["Mn", "2i", 0.2004, 0.6986, 0.0278], ["Mn", "2i", 0.3464, 0.9657, 0.2925], ["Si", "2i", 0.1507, 0.076, 0.6538], ["Si", "2i", 0.2456, 0.2545, 0.9091], ["Si", "2i", 0.2989, 0.5486, 0.2662], ["Si", "2i", 0.3628, 0.7404, 0.5335], ["Si", "2i", 0.4967, 0.2237, 0.1226], ["O", "2i", 0.0426, 0.0441, 0.3187], ["O", "2i", 0.0587, 0.1544, 0.9587], ["O", "2i", 0.1063, 0.2515, 0.6107], ["O", "2i", 0.11, 0.4053, 0.2689], ["O", "2i", 0.1858, 0.4511, 0.9032], ["O", "2i", 0.1954, 0.5995, 0.5658], ["O", "2i", 0.2603, 0.6961, 0.1951], ["O", "2i", 0.2664, 0.7982, 0.8704], ["O", "2i", 0.2824, 0.9449, 0.5589], ["O", "2i", 0.2984, 0.1398, 0.7765], ["O", "2i", 0.339, 0.0696, 0.1435], ["O", "2i", 0.3897, 0.6762, 0.3932], ["O", "2i", 0.4196, 0.23, 0.3997], ["O", "2i", 0.4481, 0.2587, 0.9927], ["O", "2i", 0.484, 0.4265, 0.2161]], "relaxed_in": "r²SCAN+U (U = 1.7 eV on Mn)", "starting_structure": "a measured one from the Crystallography Open Database"}, "values": {"energy_to_exchange_two_nearby_atoms_eV": 1.22}, "ground_state": {"method": "r²SCAN+U", "program": "dft", "energy_above_hull_meV_per_atom": 0, "magnetic_order": "ferrimagnetic", "kind_of_order_is_decided_in_this_method": false}, "notes_on_the_results": {"notes": ["The cheapest pair is Mn4–Si2 (3.13 Å), whose exchange takes 1.22 eV.", "The exchanged Si ends 1.1 Å from the site that it was given, so the energy is that of what the swap turns into, and not of a plain pair of antisites. The distances that shorten by 0.4 Å or more, to under 3.6 Å, are 2 O–Si from 2.09 to 1.63 Å, 1 O–Si from 2.98 to 1.64 Å, 1 Mn–O from 2.66 to 2.17 Å, 1 Mn–O from 2.86 to 2.43 Å, 1 Mn–Mn from 3.89 to 3.47 Å, 1 Mn–Si from 3.80 to 3.31 Å and 17 more, which may include new bonds. Besides, 1 Si and 1 O move by 0.6 to 1.1 Å.", "The exchanged atoms' moments: Mn +3.9 μB, against −4.1 on its own site. Each is counted in a sphere whose size follows the atom's shortest bond, so part of a change can come from that. It changes the crystal's net moment by +10.00 μB. The crystal's gap in r²SCAN+U is 3.25 eV, and the swap leaves no level deep in it, and no free electrons or holes. Its filled levels lie up to about 0.3 eV above the valence band.", "With a U, electrons can settle in several states. Those beside the swap weren't fully searched, and no start moved an electron between atoms, so a lower state may have been missed.", "A learned potential (PET-OMat) gave DFT its first guesses, and found no other low minimum by pushing the atoms around this pair, leaving aside any in which it goes back. Also relaxed: Mn4–Si2 (3.14 Å), 0.01 eV higher. Further pairs were relaxed only with that potential, which puts Mn4–Si5 (2.88 Å), Mn4–Si5 (2.89 Å), Mn4–Si3 (3.39 Å) and 133 more higher, though it can misrank them.", "The remaining notes are on the crystal's structure and ground state.", "The magnetic order is undecided, since the lowest states are too close to rank with confidence.", "The gap depends on the order: in r²SCAN+U and on the same k-points, another state, with opposed spins and no net moment, has a gap that is 0.08 eV wider."]}, "run_times": {"this_property": ["The learned potential PET-OMat, relaxations of a supercell with an antisite pair (100 atoms, 138 defect positions): 15 min on 16 vCPUs (AMD EPYC).", "r²SCAN+U relaxation in a fixed cell, 2 runs (100 atoms, 8 k-points, spin-polarised, 6 steps): 2.0 to 5.0 min each on 16 vCPUs (Intel Xeon).", "r²SCAN+U relaxation in a fixed cell, 2 runs (100 atoms, 8 k-points, spin-polarised): 6 s (5 steps) and 7 s (7 steps) on one H100 GPU.", "r²SCAN+U single point, 3 runs (spin-polarised): from 62 s (50 atoms, 16 k-points) to 3.5 min (100 atoms, 8 k-points) on 4 vCPUs, summing to 7.2 min.", "r²SCAN+U single point, 2 runs (100 atoms, spin-polarised): 5 s (8 k-points) and 6 s (18 k-points) on one H100 GPU.", "r²SCAN+U single point (100 atoms, 18 k-points, spin-polarised): 2.0 min on 16 vCPUs (Intel Xeon).", "Together these used 7.0 vCPU-hours and 24 s of an H100.", "Its runs, timed or not, include those on the perfect crystal."]}}